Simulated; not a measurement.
{"formula": "SrVO3", "space_group": "P-1", "property": "band gap and magnetic moments under pressure", "method": {"name": "r²SCAN+U (U = 1 eV on V), from cells of slightly less and more volume with the shape and atoms relaxed, at 0 K", "program": "dft", "known_error": "In our tests of r²SCAN on nine mostly stiff crystals without moments, the gap's dE/d ln V was on average 1.0 eV from the measured one and its dE/dP 7 meV per GPa, though a soft crystal's error per GPa can be many times that, and those tests say nothing of a magnet's slopes."}, "notes": ["The remaining notes are on the crystal's structure and ground state.", "r²SCAN+U can choose the wrong magnetic order, or give one to a crystal that really has none.", "A U can give moments to a compound with one d electron that really has none, as it does the metal SrVO₃, and VO₂, whose ions really pair."], "caution": "Some of these results are doubtful; see the notes after them.", "values": {"gap_slope_with_pressure_meV_per_GPa": 1.8, "gap_slope_with_log_volume_eV": -0.11, "least_direct_gap_slope_with_log_volume_eV": -0.11, "log_moment_slope_with_log_volume": 0.07, "hydrostatic_bulk_modulus_GPa": 62.6}, "structure": {"cell": {"a": 5.158, "b": 5.398, "c": 5.732, "alpha": 112.85, "beta": 99.1, "gamma": 91.74}, "sites": [["Sr", "2i", 0.2283, 0.331, 0.1823], ["V", "2i", 0.2568, 0.9654, 0.5841], ["O", "2i", 0.0071, 0.7716, 0.2935], ["O", "2i", 0.2575, 0.8563, 0.8266], ["O", "2i", 0.4653, 0.2469, 0.5717]], "relaxed_in": "r²SCAN+U (U = 1 eV on V)", "starting_structure": "a calculated one from the Alexandria database"}, "ground_state": {"method": "r²SCAN+U", "program": "dft", "energy_above_hull_meV_per_atom": 80, "band_gap_eV": 1.69, "magnetic_order": "antiferromagnetic"}, "notes_on_the_results": {"notes": ["With 2% less and more volume (steps of 0.02 in ln V), and the shape and atoms relaxed, in the same magnetic order, the pressure changes by +1.28 and −1.22 GPa, which is a bulk modulus of 62.6 GPa. Each 1% of volume changes a by 0.13%, b by 0.52% and c by 0.67%, and the angles too.", "The r²SCAN+U gap changes by +3 meV when squeezed and by −2 meV when stretched, so dE/d ln V is −0.11 eV and dE/dP is 1.8 meV per GPa.", "The gap stays direct, so the least direct gap has nearly the same slope.", "The integral of the spin density's size, which is 0.23 μB per atom, changes by −0.12% when squeezed and by +0.15% when stretched, so d ln m/d ln V is 0.07.", "A slope of under 1 eV in the volume is within the method's error, so even its sign is unsure.", "The remaining notes are on the crystal's structure and ground state.", "The crystal lies 80 meV per atom above another structure of this formula, one built by analogy with a form of CaVO₃, in space group Cmmm.", "Another structure of this formula, a measured one (COD 1512117) in space group Pm-3m, lies 68 meV per atom below the crystal.", "Against the structure on which the magnetic orders were first compared, the lowest one's relaxation strains the crystal by up to 1.4% and shifts atoms by up to 0.05 Å."]}, "run_times": {"this_property": ["r²SCAN+U relaxation in a fixed cell, 11 runs (20 atoms, 144 k-points, spin-polarised): from 41 s (3 steps) to 1.7 min (6 steps) on 16 vCPUs, summing to 13 min.", "r²SCAN+U single point with band energies, 3 runs (20 atoms, 144 k-points, bands at 64 k-points, spin-polarised): 30 to 45 s each on 16 vCPUs (Intel Xeon), summing to 2.0 min.", "Together these used 3.9 vCPU-hours."]}}